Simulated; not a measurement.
{"formula": "PdPb2", "space_group": "I4/mcm", "property": "relaxed structure and ground state", "method": {"name": "LDA", "program": "dft", "in_general": "The crystal is relaxed with density functional theory in a plane-wave PAW code, using LDA, the local density approximation, with spin. DFT starts from a learned potential's guess (PET-MAD or PET-OMat) where that lies near the starting structure, and from the starting structure too where the guess goes far. A few collinear magnetic orders are tried wherever a moment survives, and the relaxation keeps the starting symmetry unless such an order lowers it. All this is at 0 K, for perfectly ordered crystals, without zero-point energy, spin–orbit coupling, a Hubbard U or long-range dispersion forces.", "caveats": ["Its PAW files were made for PBE, and in tests two programs' LDA formation energies typically differed by 0.01 eV per atom, and by 0.02 in oxides."]}, "structure": {"cell": {"a": 6.801, "c": 5.759}, "sites": [["Pd", "4a", 0, 0, 0.25], ["Pb", "8h", 0.1628, 0.6628, 0]], "relaxed_in": "LDA", "starting_structure": "a measured one from the Crystallography Open Database", "before_relaxation": {"space_group": "I4/mcm", "cell": {"a": 6.865, "c": 5.844}, "sites": [["Pd", "4a", 0, 0, 0.25], ["Pb", "8h", 0.1636, 0.6636, 0]]}}, "values": {"volume_Å3_per_atom": 22.2, "density_g_per_cm3": 12.99, "formation_energy_eV_per_atom": -0.215, "band_gap_eV": 0.0, "magnetic_order": "none"}, "measured": ["Measured at an unlisted temperature: a = 6.865 Å and c = 5.844 Å (Havinga et al., Journal of the Less-Common Metals 27, 169, 1972; COD 1524520). The relaxed volume is 3.3% smaller. In the measured cell, the relaxed fractional coordinates put every atom within 0.01 Å of its measured place."], "notes_on_the_results": {"notes": ["Relaxed PdPb₂: space group I4/mcm, 6 atoms in the primitive cell, 22.20 Å³ per atom, 12.99 g/cm³", "Neighbours: Pd has 2 Pd at 2.88 Å and 8 Pb at 2.93 Å. Pb has 4 Pd at 2.93 Å and 11 Pb at 3.13 to 3.63 Å.", "Formation energy: −0.215 eV per atom, from fcc Pd (space group Fm-3m) and fcc Pb (space group Fm-3m).", "Magnetism: no moments. No lower state came from starting with parallel or opposed spins.", "Band gap (LDA): none, so it is a metal. The density of states at the Fermi level, averaged over about 0.1 eV, is 0.48 per eV per atom."]}, "run_times": {"this_calculation": ["LDA single point, 10 runs: from 3 s (6 atoms, 256 k-points, light settings) to 23 s (12 atoms, 128 k-points, spin-polarised, light settings) on 4 vCPUs, summing to 84 s.", "LDA single point (12 atoms, 128 k-points, spin-polarised, light settings): 10 s on 16 vCPUs (Intel Xeon).", "LDA relaxation (6 atoms, 7×7×7 k-mesh, 5 steps): 19 s on 4 vCPUs (Intel Xeon).", "LDA single point with band energies (6 atoms, 7×7×7 k-mesh, bands at 150 k-points): 26 s on 4 vCPUs (Intel Xeon).", "Together these used 11 vCPU-minutes."]}}